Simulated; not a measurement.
{"formula": "BaGa2TiO6", "space_group": "C2/c", "property": "electric field gradients and quadrupole couplings", "method": {"name": "r²SCAN", "program": "dft", "known_error": "In our tests on 74 crystals, 83 quadrupole couplings of various elements lay typically 10% from the measured ones, and within 25% four times in five, though small ones can be far off."}, "notes": ["The gradients are for atoms at rest. Vzz is the tensor's principal value of largest size. A coupling is the size of eQVzz/h, for the isotope's tabulated quadrupole moment Q (Stone, IAEA, INDC(NDS)-0833, 2021). A site's number counts its element's sites in the structure's order.", "The remaining notes are on the crystal's structure and ground state.", "In a wide-gap oxide of Ti, V, Nb, Ta, Mo or W, the gap in r²SCAN is typically 0 to 15% below the measured edge of absorption, by our tests."], "caution": "Some of these results are doubtful; see the notes after them.", "values": {"sites": {"Ba": {"Vzz_1e21_V_per_m2": -14.0, "asymmetry": 0.75, "isotope": "137Ba", "quadrupole_coupling_size_MHz": 79.8, "highest_NQR_line_MHz": 43.5}, "Ga": {"Vzz_1e21_V_per_m2": 8.06, "asymmetry": 0.91, "Vzz_axis": "at 55° to its shortest bond (to O)", "isotope": "69Ga", "quadrupole_coupling_size_MHz": 33.3, "highest_NQR_line_MHz": 18.8}, "Ti": {"Vzz_1e21_V_per_m2": 1.7, "asymmetry": 0.93, "isotope": "49Ti", "quadrupole_coupling_size_MHz": 10.1, "highest_NQR_line_MHz": 1.97}, "O1": {"Vzz_1e21_V_per_m2": 4.47, "asymmetry": 0.3, "isotope": "17O", "quadrupole_coupling_size_MHz": 2.77, "highest_NQR_line_MHz": 0.816}, "O2": {"Vzz_1e21_V_per_m2": 4.49, "asymmetry": 0.27, "isotope": "17O", "quadrupole_coupling_size_MHz": 2.78, "highest_NQR_line_MHz": 0.822}, "O3": {"Vzz_1e21_V_per_m2": 11.0, "asymmetry": 0.47, "isotope": "17O", "quadrupole_coupling_size_MHz": 6.83, "highest_NQR_line_MHz": 1.97}}}, "structure": {"cell": {"a": 11.454, "b": 9.607, "c": 6.612, "beta": 120.86}, "sites": [["Ba", "4e", 0, 0.1937, 0.25], ["Ga", "8f", 0.2049, 0.4463, 0.1604], ["Ti", "4e", 0, 0.8104, 0.25], ["O", "8f", 0.106, 0.2878, 0.0109], ["O", "8f", 0.1075, 0.0823, 0.6868], ["O", "8f", 0.1755, 0.4382, 0.4147]], "relaxed_in": "r²SCAN", "starting_structure": "a calculated one from the Alexandria database"}, "ground_state": {"method": "r²SCAN", "program": "dft", "energy_above_hull_meV_per_atom": 132, "magnetic_order": "none"}, "notes_on_the_results": {"notes": ["By Löwdin's projections, Ga's p orbital along the axis of Vzz holds 0.39 electrons, and the two across it 0.43 each on average. These counts move charge from anions to cations, so they compare only between sites with like neighbours, and to about 0.03 electron. In our tests an imbalance of under 0.2 electron followed the gradient poorly.", "Where the asymmetry is near 1, Vzz's sign and axis say little."]}, "run_times": {"this_property": ["r²SCAN single point with electric field gradients (20 atoms, 120 k-points): 10 s on 16 vCPUs (AMD EPYC).", "r²SCAN single point (20 atoms, 120 k-points): 15 s on 16 vCPUs (AMD EPYC).", "Together these used 6.7 vCPU-minutes."]}}